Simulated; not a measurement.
{"formula": "ZnVMoO4", "space_group": "C2/c", "property": "refractive index and optical absorption", "method": {"name": "r²SCAN+U by independent particles, moved to HSE06's gap, without excitons, local fields, phonons or spin–orbit coupling", "program": "dft", "known_error": "We have no test on magnets, and in our tests on 54 other crystals with direct gaps over 1.2 eV, it missed the refractive index measured below the gap by 3% on average."}, "notes": ["In a magnet one shift for all transitions is crude, and those within an ion's own shell, which colour many such crystals, are missing.", "The onsets share the error of HSE06's gap. In our tests on 44 magnetic insulators of 3d metals, HSE06 missed the measured gap, mostly an edge of absorption, by 0.7 eV on average, and was usually too wide.", "Coordinates of k are in the reciprocal axes of the conventional cell.", "The remaining notes are on the crystal's structure and ground state.", "The gap in r²SCAN+U may be too narrow, but a U on Mo or W can also open a gap in a crystal that is really a metal.", "r²SCAN+U can choose the wrong magnetic order, or give one to a crystal that really has none.", "With a U, an order of the d orbitals can distort a crystal far more than it really does."], "caution": "Some of these results are doubtful; see the notes after them.", "structure": {"cell": {"a": 8.543, "b": 8.617, "c": 6.031, "beta": 134.48}, "sites": [["Zn", "4e", 0, 0.3756, 0.25], ["V", "4c", 0.25, 0.25, 0], ["Mo", "4a", 0, 0, 0], ["O", "8f", 0.0071, 0.2463, 0.9855], ["O", "8f", 0.2447, 0.0164, 0.9933]], "relaxed_in": "r²SCAN+U (U = 1 eV on V and 2.7 eV on Mo)", "starting_structure": "a calculated one from the Alexandria database"}, "values": {"refractive_index_at_long_wavelengths": 2.19, "electronic_permittivity": 4.79, "refractive_index_at_589_nm": 2.3, "refractive_index_at_589_nm_by_polarisation": {"at 56° from c": 2.21, "along b": 2.33, "at 12° from a": 2.35}, "birefringence_at_long_wavelengths": 0.094, "birefringence_at_589_nm": 0.146, "abbe_number": null, "onset_of_direct_absorption_at_1_per_μm_eV": 2.44, "onset_above_band_gap_eV": 0.5, "onset_of_direct_absorption_at_10_per_μm_eV": 2.78, "direct_absorption_at_589_nm_per_μm": 0, "efficiency_of_an_ideal_solar_cell_0.5_μm_thick_by_direct_absorption_percent": 9.2}, "ground_state": {"method": "r²SCAN+U", "program": "dft", "energy_above_hull_meV_per_atom": 7, "magnetic_order": "antiferromagnetic"}, "notes_on_the_results": {"notes": ["Every transition is moved up by 0.73 eV, which makes the least direct gap 2.21 eV, as in HSE06. The band gap in HSE06 is 1.94 eV, and without phonons nothing is absorbed between the two.", "The transition across r²SCAN+U's least direct gap, at the zone-boundary point k = (0, 0, 0.5), is forbidden or nearly so: its Kane energy 2|p|²/m is under 0.01 eV. No transition at that point up to 3.0 eV higher has a mean Kane energy of 1 eV.", "Some polarisation reaches 1 per μm at 2.41 eV, and each has done so by 2.65 eV. But they don't all reach it at once until 3.36 eV.", "Up to 9 eV, the mean ε₂, smoothed, has peaks of 1.6 at 2.9 eV and 3.2 at 5.6 eV.", "The mean index rises by 0.1308 from 656 to 486 nm, for an Abbe number of 9.9, which doesn't count, since the crystal absorbs at or near those wavelengths.", "Sunlight (AM1.5G) offers 16.1 mA/cm² above the band gap of 1.94 eV, of which a film 500 nm thick on a mirror, with no reflection at its front, absorbs 6.2 by direct transitions. With only the radiative loss of a perfect absorber with that gap, a film's efficiency would be 9.2%.", "HSE06 can hold up moments and open a false gap in a compound of a 4d or 5d metal that is really a metal, as many ruthenates and molybdates are.", "The remaining notes are on the crystal's structure and ground state.", "The crystal's structure is within 0.1 Å of space group Imma.", "The crystal's relaxation began in space group Imma with 14 atoms in the primitive cell, and didn't keep that symmetry.", "A U works against bonds between atoms of Mo or W, and favours moments in their place: in our tests with r²SCAN, it removed the pairs of MoO₂'s measured structure, and took the real La₂Mo₂O₇ from 9 to 67 meV per atom above the hull. Here such atoms have moments and lie near enough to bond, so those moments, the structure and any gap may be false, and the crystal may seem more stable than it is."]}, "run_times": {"this_property": ["HSE06 single point with band energies (14 atoms, 48 k-points, bands at 3 k-points, spin-polarised): 53 s on 16 vCPUs (AMD EPYC).", "r²SCAN+U single point with independent-particle optics, 2 runs (14 atoms, 6×6×6 k-mesh, spin-polarised): 59 s (1 k-point for the optics, 38 empty bands) and 13 min (58 empty bands) on 16 vCPUs (AMD EPYC).", "Together these used 4.0 vCPU-hours."]}}